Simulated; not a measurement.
{"formula": "Mg2PdZn3", "space_group": "R-3m", "property": "Bader charges", "method": {"name": "r²SCAN, with Bader's analysis of the density", "program": "our DFT code", "known_error": "In our tests on over 100 crystals, our DFT code's and VASP's mean charges of an element differed by 0.01 e in the median, and by about 0.3 e at most, in perchlorates, where our DFT code's match a calculation with all the electrons."}, "notes": ["A Bader charge is not an oxidation state: in a salt it's usually smaller, and in an alloy it also counts how the atoms share the space.", "Our own script averages the atoms' charges, and gives any maximum of the density on a bond between two like atoms of a non-metal or metalloid to those atoms.", "Electrons between the atoms, as in an electride, count as an atom's unless the density has a maximum there."], "structure": {"cell": {"a": 5.075, "c": 12.875}, "sites": [["Mg", "6c", 0, 0, 0.3724], ["Pd", "3a", 0, 0, 0], ["Zn", "9d", 0.5, 0, 0.5]], "relaxed_in": "r²SCAN", "starting_structure": "a calculated one from the Alexandria database"}, "values": {"mean_charges_e": {"Mg": 1.55, "Pd": -1.63, "Zn": -0.49}, "mean_basin_volumes_Å3": {"Mg": 6.5, "Pd": 26.4, "Zn": 18.7}}, "ground_state": {"method": "r²SCAN", "program": "our DFT code", "energy_above_hull_meV_per_atom": 0, "magnetic_order": "none"}, "notes_on_the_results": {"notes": ["The remaining notes are on the crystal's structure and ground state.", "The crystal's relaxation began in space group C2/m with 6 atoms in the primitive cell, and ended within 0.03 Å of the higher symmetry of space group R-3m."]}, "run_times": {"this_property": ["Our DFT code, r²SCAN single point with Bader charges (6 atoms, 1,024 k-points): 20 s on 4 vCPUs (AMD EPYC)."]}}